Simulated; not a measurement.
{"formula": "RbInSe2", "space_group": "C2/c", "property": "relaxed structure and formation energy", "method": {"name": "r²SCAN+rVV10", "program": "dft"}, "notes": ["A learned potential took the relaxation's first steps, and DFT finished it. No distortion of lower symmetry was looked for, except any that an order of spins or orbitals brings, so the crystal may be unstable against one.", "The hull is built from a list of measured and predicted phases of these elements, in the same method. Most of those were relaxed by a learned potential and then loosely by DFT, which in a few left the potential's cell as it was.", "A label such as Rb1 counts that element's sites, in the structure's order.", "The formation energy is relative to bcc Rb, fcc In and trigonal Se.", "The gap in r²SCAN+rVV10 is typically 20 to 30% too narrow, by our tests."], "values": {"formation_energy_eV_per_atom": -1.116, "energy_above_hull_meV_per_atom": 0, "cohesive_energy_eV_per_atom": 3.34, "band_gap_eV": 2.13, "gap_is_direct": true, "least_direct_gap_eV": 2.13, "density_g_per_cm3": 4.49, "volume_Å3_per_atom": 33.1, "magnetic_order": "none", "dimensions_of_bonding": 3, "is_polar": false, "nearest_neighbours_Å": {"In–Se": 2.58, "Rb–Se": 3.4}, "neighbours": {"Rb1": "8 Se (6 at 3.40 to 3.53 and 2 at 4.13 to 4.17 Å) and 2 Rb at 4.07 Å", "Rb2": "8 Se (6 at 3.46 to 3.60 and 2 at 4.16 to 4.17 Å), 2 Rb at 4.07 Å and 2 In at 4.13 and 4.14 Å", "In1 and In2": "4 Se at 2.58 to 2.59 Å [InSe₄ tetrahedron, angles 103 to 112°]", "Se1, Se2 and Se5": "2 In at 2.59 Å (103 to 104° apart) and 4 Rb at 3.52 to 3.60 Å", "Se3 and Se4": "2 In at 2.58 to 2.59 Å (103 to 104° apart) and 4 Rb (2 at 3.40 to 3.46 and 2 at 4.13 to 4.17 Å)"}, "lowest_mixture_of_other_formulas": [{"formula": "Rb4In2Se5", "space_group": "P-1", "share_of_atoms": 0.55, "formation_energy_eV_per_atom": -1.201, "structure_is_by_analogy": true}, {"formula": "RbIn3Se5", "space_group": "P2/m", "share_of_atoms": 0.45, "formation_energy_eV_per_atom": -0.879, "structure_is_by_analogy": true}], "energy_above_that_mixture_meV_per_atom": -60}, "measured": ["Measured at an unlisted temperature: a = 11.477 Å, b = 11.471 Å, c = 16.186 Å and β = 100.16° (Huang et al., Journal of Solid State Chemistry 178, 2128, 2005; COD 1535655). The relaxed volume is 1.0% larger. In the measured cell, the relaxed fractional coordinates put every atom within 0.03 Å of its measured place.", "Measured: volume 32.77 Å³/atom (diffraction)."], "structure": {"cell": {"a": 11.515, "b": 11.514, "c": 16.234, "beta": 100.15}, "sites": [["Rb", "8f", 0.0343, 0.1865, 0.3899], ["Rb", "8f", 0.2167, 0.437, 0.1152], ["In", "8f", 0.1018, 0.1884, 0.6598], ["In", "8f", 0.1469, 0.4372, 0.8396], ["Se", "4e", 0, 0.4234, 0.25], ["Se", "4e", 0, 0.9506, 0.25], ["Se", "8f", 0.0479, 0.313, 0.94], ["Se", "8f", 0.2025, 0.0619, 0.5605], ["Se", "8f", 0.2365, 0.1872, 0.2505]], "relaxed_in": "r²SCAN+rVV10", "before_relaxation": {"source": "a measured one from the Crystallography Open Database", "space_group": "C2/c", "cell": {"a": 11.477, "b": 11.471, "c": 16.186, "beta": 100.16}, "sites": [["Rb", "8f", 0.035, 0.1872, 0.3899], ["Rb", "8f", 0.2161, 0.4376, 0.1138], ["In", "8f", 0.1019, 0.1882, 0.6603], ["In", "8f", 0.1467, 0.4369, 0.8394], ["Se", "4e", 0, 0.425, 0.25], ["Se", "4e", 0, 0.95, 0.25], ["Se", "8f", 0.0474, 0.3128, 0.9389], ["Se", "8f", 0.203, 0.0623, 0.562], ["Se", "8f", 0.2376, 0.1875, 0.2501]]}}, "notes_on_the_results": {"notes": ["Through its 4 Se, each In shares corners with 4 In (In–Se–In 103 to 104°). That count leaves out Rb.", "Another structure of this formula, one built by analogy with a form of RbInTe₂, in space group I4/mcm, lies 1 meV per atom above the crystal, which counts as a tie, and its volume is about 9% smaller.", "The relaxed crystal is itself among the listed phases, one from the Materials Project, and the Materials Project or the COD lists a sample in its space group.", "No moments survive from a start with parallel spins.", "The band gap is direct, at Γ."], "on_the_method": {"known_error": "On compounds with a large volume per atom in our tests, it missed measured formation enthalpies by 0.06 eV per atom and volumes by 1.7% on average. Its competing phases and elements may have used any of our builds. Put on one zero, their energies agreed within 0.13 meV per atom in nine of ten, but about one magnetic run in fifty ended in another state."}}, "run_times": {"relaxation_and_ground_state": ["The learned potential PET-MAD, first guess at the structure, which DFT may not use (32 atoms): 16 s on 4 vCPUs (AMD EPYC).", "r²SCAN+rVV10 single point, 2 runs (32 atoms): 16 s (12 k-points, spin-polarised) and 25 s (48 k-points) on 16 vCPUs (AMD EPYC).", "r²SCAN+rVV10 relaxation (32 atoms, 12 k-points, 5 steps): 20 s on 16 vCPUs (AMD EPYC).", "r²SCAN+rVV10 single point with band energies, 2 runs (32 atoms, 12 k-points): 22 s (bands at 21 k-points) and 30 s (bands at 36 k-points) on 16 vCPUs (AMD EPYC).", "Together these used 31 vCPU-minutes."]}}